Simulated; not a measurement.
{"series": "Wet etching by HF, with 3 further water molecules: MH₂–M′ in a ten-atom cage, as on a (100) face", "what_changes": "the elements", "about": "These values are gathered from the members' own records, and the series may have further members that aren't given here. A pair of members is compared in the methods that have both. The methods disagree on it if two put it in opposite orders, each by more than any stated margin, and it's otherwise too close to tell if one is within that margin. Signs are counted likewise. A percentage is null where the mean size is within the margin. Agreement between methods doesn't show that they're right.", "quantities": [{"quantity": "the free-energy barrier at 25 °C, in kJ/mol, as the largest rise from the separate reactants, their complex or an intermediate", "methods_and_checks": ["Each cluster is a free molecule, whose name gives the bond that breaks after a dash, or as atoms 1 and 2 of its SMILES, and one step's rate isn't a film's etch rate. The functionals' values are def2-TZVPD single points by PySCF 2.15.1, in SMD water unless another continuum is named, on B3LYP-D4's structures, which a learned potential proposed, and with B3LYP-D4's vibrations. Any CCSD(T) is Psi4 1.11's DLPNO, with MP2's correction to the basis limit and ωB97M-V's solvation. The separate reactants are the cluster alone, and the etchant with its waters, each at 1 mol/L but for water, which is pure. Every method's barrier is along the path whose top is the lowest found by ωB97M-V, though it may start from a minimum beside that path, and every method's highest free energy is on that same path, which needn't be the lowest by the other methods. These calculations missed their check against measurements. ωB97M-V's barriers are 13 kJ/mol (17%) off on average for molecules in water, and order 49 of 53 clearly different pairs rightly, but its differences are about as far off as the measured ones are large. Against films' etch rates it's 27 kJ/mol (30%) off for Si, Ge and their compounds, and 44 (54%) too low for metals' oxides. It orders only 24 of 35 clear pairs of films rightly, and wrongly makes nitride faster than silica in dilute HF, and Ge slower than Si in H₂O₂."], "members": [{"member": "SiH₂–Si on an edge of a ten-atom cage cut from silicon and capped with H, as on a (100) face", "note": "Associative. Its record lists a doubt.", "ωB97M-V": 94.0, "PBE0-D3(BJ)": 97.1, "r²SCAN-D4": 97.6, "LC-ωPBE-D3(BJ)": 108.0, "ωB97M-V in C-PCM": 116.4}, {"member": "SiH₂–Ge on an edge of a ten-atom cage cut from silicon and capped with H, as on a (100) face, with Si elsewhere", "note": "Associative. Its record lists a doubt.", "ωB97M-V": 94.6, "PBE0-D3(BJ)": 102.6, "r²SCAN-D4": 95.4, "LC-ωPBE-D3(BJ)": 121.9, "ωB97M-V in C-PCM": 112.1}, {"member": "GeH₂–Si on an edge of a ten-atom cage cut from silicon and capped with H, as on a (100) face, with Si elsewhere", "note": "Direct.", "ωB97M-V": 175.9, "PBE0-D3(BJ)": 176.5, "r²SCAN-D4": 167.7, "LC-ωPBE-D3(BJ)": 185.0, "ωB97M-V in C-PCM": 189.1}, {"member": "GeH₂–Ge on an edge of a ten-atom cage cut from germanium and capped with H, as on a (100) face", "note": "Direct.", "ωB97M-V": 163.4, "PBE0-D3(BJ)": 167.3, "r²SCAN-D4": 155.4, "LC-ωPBE-D3(BJ)": 176.5, "ωB97M-V in C-PCM": 173.0}], "agreement": {"margin": 4.0, "all methods": {"on_each_member's_sign": {"agree": 4, "disagree": 0}, "on_each_pair's_order": {"agree": 5, "disagree": 1}}, "PBE0-D3(BJ) against ωB97M-V": {"on_each_member's_sign": {"agree": 4, "disagree": 0}, "on_each_pair's_order": {"agree": 5, "disagree": 0, "too_close_to_tell": 1}, "mean_difference": 3.9, "mean_absolute_difference_as_percent_of_the_mean_size": 3.0, "mean_absolute_difference_in_changes_between_members_as_percent_of_their_mean_size": 7.3}, "r²SCAN-D4 against ωB97M-V": {"on_each_member's_sign": {"agree": 4, "disagree": 0}, "on_each_pair's_order": {"agree": 5, "disagree": 0, "too_close_to_tell": 1}, "mean_difference": -2.95, "mean_absolute_difference_as_percent_of_the_mean_size": 3.9, "mean_absolute_difference_in_changes_between_members_as_percent_of_their_mean_size": 14.1}, "LC-ωPBE-D3(BJ) against ωB97M-V": {"on_each_member's_sign": {"agree": 4, "disagree": 0}, "on_each_pair's_order": {"agree": 5, "disagree": 0, "too_close_to_tell": 1}, "mean_difference": 15.9, "mean_absolute_difference_as_percent_of_the_mean_size": 12.0, "mean_absolute_difference_in_changes_between_members_as_percent_of_their_mean_size": 17.6}, "ωB97M-V in C-PCM against ωB97M-V": {"on_each_member's_sign": {"agree": 4, "disagree": 0}, "on_each_pair's_order": {"agree": 5, "disagree": 0, "too_close_to_tell": 1}, "mean_difference": 15.7, "mean_absolute_difference_as_percent_of_the_mean_size": 11.9, "mean_absolute_difference_in_changes_between_members_as_percent_of_their_mean_size": 13.6}}}, {"quantity": "the path's highest free energy above the separate reactants at 25 °C, in kJ/mol", "methods_and_checks": ["Each cluster is a free molecule, whose name gives the bond that breaks after a dash, or as atoms 1 and 2 of its SMILES, and one step's rate isn't a film's etch rate. The functionals' values are def2-TZVPD single points by PySCF 2.15.1, in SMD water unless another continuum is named, on B3LYP-D4's structures, which a learned potential proposed, and with B3LYP-D4's vibrations. Any CCSD(T) is Psi4 1.11's DLPNO, with MP2's correction to the basis limit and ωB97M-V's solvation. The separate reactants are the cluster alone, and the etchant with its waters, each at 1 mol/L but for water, which is pure. Every method's barrier is along the path whose top is the lowest found by ωB97M-V, though it may start from a minimum beside that path, and every method's highest free energy is on that same path, which needn't be the lowest by the other methods. These calculations missed their check against measurements. ωB97M-V's barriers are 13 kJ/mol (17%) off on average for molecules in water, and order 49 of 53 clearly different pairs rightly, but its differences are about as far off as the measured ones are large. Against films' etch rates it's 27 kJ/mol (30%) off for Si, Ge and their compounds, and 44 (54%) too low for metals' oxides. It orders only 24 of 35 clear pairs of films rightly, and wrongly makes nitride faster than silica in dilute HF, and Ge slower than Si in H₂O₂."], "members": [{"member": "SiH₂–Si on an edge of a ten-atom cage cut from silicon and capped with H, as on a (100) face", "ωB97M-V": 94.0, "PBE0-D3(BJ)": 97.1, "r²SCAN-D4": 97.6, "LC-ωPBE-D3(BJ)": 108.0, "ωB97M-V in C-PCM": 116.4}, {"member": "SiH₂–Ge on an edge of a ten-atom cage cut from silicon and capped with H, as on a (100) face, with Si elsewhere", "ωB97M-V": 94.6, "PBE0-D3(BJ)": 102.6, "r²SCAN-D4": 95.4, "LC-ωPBE-D3(BJ)": 121.9, "ωB97M-V in C-PCM": 112.1}, {"member": "GeH₂–Si on an edge of a ten-atom cage cut from silicon and capped with H, as on a (100) face, with Si elsewhere", "ωB97M-V": 175.9, "PBE0-D3(BJ)": 176.5, "r²SCAN-D4": 167.7, "LC-ωPBE-D3(BJ)": 185.0, "ωB97M-V in C-PCM": 189.1}, {"member": "GeH₂–Ge on an edge of a ten-atom cage cut from germanium and capped with H, as on a (100) face", "ωB97M-V": 163.4, "PBE0-D3(BJ)": 167.3, "r²SCAN-D4": 155.4, "LC-ωPBE-D3(BJ)": 176.5, "ωB97M-V in C-PCM": 173.0}], "agreement": {"margin": 4.0, "all methods": {"on_each_member's_sign": {"agree": 4, "disagree": 0}, "on_each_pair's_order": {"agree": 5, "disagree": 1}}, "PBE0-D3(BJ) against ωB97M-V": {"on_each_member's_sign": {"agree": 4, "disagree": 0}, "on_each_pair's_order": {"agree": 5, "disagree": 0, "too_close_to_tell": 1}, "mean_difference": 3.9, "mean_absolute_difference_as_percent_of_the_mean_size": 3.0, "mean_absolute_difference_in_changes_between_members_as_percent_of_their_mean_size": 7.3}, "r²SCAN-D4 against ωB97M-V": {"on_each_member's_sign": {"agree": 4, "disagree": 0}, "on_each_pair's_order": {"agree": 5, "disagree": 0, "too_close_to_tell": 1}, "mean_difference": -2.95, "mean_absolute_difference_as_percent_of_the_mean_size": 3.9, "mean_absolute_difference_in_changes_between_members_as_percent_of_their_mean_size": 14.1}, "LC-ωPBE-D3(BJ) against ωB97M-V": {"on_each_member's_sign": {"agree": 4, "disagree": 0}, "on_each_pair's_order": {"agree": 5, "disagree": 0, "too_close_to_tell": 1}, "mean_difference": 15.9, "mean_absolute_difference_as_percent_of_the_mean_size": 12.0, "mean_absolute_difference_in_changes_between_members_as_percent_of_their_mean_size": 17.6}, "ωB97M-V in C-PCM against ωB97M-V": {"on_each_member's_sign": {"agree": 4, "disagree": 0}, "on_each_pair's_order": {"agree": 5, "disagree": 0, "too_close_to_tell": 1}, "mean_difference": 15.7, "mean_absolute_difference_as_percent_of_the_mean_size": 11.9, "mean_absolute_difference_in_changes_between_members_as_percent_of_their_mean_size": 13.6}}}, {"quantity": "the free energy of the whole reaction with the neutral reagent, between separate molecules with no explicit water at 25 °C, in kJ/mol", "methods_and_checks": ["Each cluster is a free molecule, whose name gives the bond that breaks after a dash, or as atoms 1 and 2 of its SMILES, and one step's rate isn't a film's etch rate. The functionals' values are def2-TZVPD single points by PySCF 2.15.1, in SMD water unless another continuum is named, on B3LYP-D4's structures, which a learned potential proposed, and with B3LYP-D4's vibrations. Any CCSD(T) is Psi4 1.11's DLPNO, with MP2's correction to the basis limit and ωB97M-V's solvation. The separate reactants are the cluster alone, and the etchant with its waters, each at 1 mol/L but for water, which is pure.", "Against eight measured equilibria, ωB97M-V's net reactions are 28 kJ/mol (109%) too favourable for the four in which HF replaces a borate's OH, and 6 (47%) off on average for the rest.", "Against the NBS tables (Wagman et al., J. Phys. Chem. Ref. Data 11, Suppl. 2, 1982), ωB97M-V in SMD hydrates a lone HF 14 kJ/mol (43%) too weakly, and a water 4 kJ/mol (16%) too strongly, which by itself makes the side with HF too high."], "members": [{"member": "SiH₂–Si on an edge of a ten-atom cage cut from silicon and capped with H, as on a (100) face", "ωB97M-V": -63.1, "PBE0-D3(BJ)": -41.7, "r²SCAN-D4": -58.3, "LC-ωPBE-D3(BJ)": -45.7, "CCSD(T)": -54.3, "ωB97M-V in C-PCM": -62.8}, {"member": "SiH₂–Ge on an edge of a ten-atom cage cut from silicon and capped with H, as on a (100) face, with Si elsewhere", "ωB97M-V": -46.7, "PBE0-D3(BJ)": -28.5, "r²SCAN-D4": -42.2, "LC-ωPBE-D3(BJ)": -34.9, "ωB97M-V in C-PCM": -43.5}, {"member": "GeH₂–Si on an edge of a ten-atom cage cut from silicon and capped with H, as on a (100) face, with Si elsewhere", "ωB97M-V": 11.3, "PBE0-D3(BJ)": 28.0, "r²SCAN-D4": 15.9, "LC-ωPBE-D3(BJ)": 22.0, "ωB97M-V in C-PCM": 18.0}, {"member": "GeH₂–Ge on an edge of a ten-atom cage cut from germanium and capped with H, as on a (100) face", "ωB97M-V": 14.2, "PBE0-D3(BJ)": 28.7, "r²SCAN-D4": 17.5, "LC-ωPBE-D3(BJ)": 20.1, "ωB97M-V in C-PCM": 24.4}], "agreement": {"margin": 4.0, "all methods": {"on_each_member's_sign": {"agree": 4, "disagree": 0}, "on_each_pair's_order": {"agree": 5, "disagree": 0, "too_close_to_tell": 1}}, "PBE0-D3(BJ) against ωB97M-V": {"on_each_member's_sign": {"agree": 4, "disagree": 0}, "on_each_pair's_order": {"agree": 5, "disagree": 0, "too_close_to_tell": 1}, "mean_difference": 17.7, "mean_absolute_difference_as_percent_of_the_mean_size": 52.3, "mean_absolute_difference_in_changes_between_members_as_percent_of_their_mean_size": 7.7}, "r²SCAN-D4 against ωB97M-V": {"on_each_member's_sign": {"agree": 4, "disagree": 0}, "on_each_pair's_order": {"agree": 5, "disagree": 0, "too_close_to_tell": 1}, "mean_difference": 4.3, "mean_absolute_difference_as_percent_of_the_mean_size": 12.7, "mean_absolute_difference_in_changes_between_members_as_percent_of_their_mean_size": 1.6}, "LC-ωPBE-D3(BJ) against ωB97M-V": {"on_each_member's_sign": {"agree": 4, "disagree": 0}, "on_each_pair's_order": {"agree": 5, "disagree": 0, "too_close_to_tell": 1}, "mean_difference": 11.5, "mean_absolute_difference_as_percent_of_the_mean_size": 33.9, "mean_absolute_difference_in_changes_between_members_as_percent_of_their_mean_size": 12.3}, "ωB97M-V in C-PCM against ωB97M-V": {"on_each_member's_sign": {"agree": 4, "disagree": 0}, "on_each_pair's_order": {"agree": 5, "disagree": 0, "too_close_to_tell": 1}, "mean_difference": 5.1, "mean_absolute_difference_as_percent_of_the_mean_size": 15.1, "mean_absolute_difference_in_changes_between_members_as_percent_of_their_mean_size": 11.5}}}]}